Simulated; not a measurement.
{"formula": "Sr2Ca3Ag4", "space_group": "P2_1/c", "property": "orbital make-up of the electronic states", "method": {"name": "r²SCAN, with Löwdin's projections of the states", "program": "our DFT code", "known_error": "In our tests on 61 crystals, our DFT code and VASP agreed within 0.05 eV on a centre and 1 point on a share nine times in ten, but another choice of orbitals often changes a share by 10 to 60% of itself, and typically moves a centre by 0.1 eV, or by 0.3 for an early metal's d and 0.7 for a metal's p."}, "notes": ["Our DFT code projects the states on free atoms' orbitals, made orthogonal by Löwdin's method, and our own script averages over energy, so counts and shares are approximate.", "A shell's centre is the mean energy of the middle 80% of its filled states, over all its element's atoms, and its marks are the means around their 10% and 90% points. Its count includes its share of the bonds, so a formally empty shell has one too.", "Energies are from the Fermi level, and states are counted down to −12 eV. A shell may have gaps between its marks, so its centre is a mean and needn't be a level. Weight in a distant band can pull a mark far out, and the centre too.", "Densities of states are of both spins, and are converged to about 5%, except beside narrow peaks and in dips. Those at the Fermi level are averaged over about 0.1 eV, so beside a steep edge they take in its tail.", "The empty d shells of Sr and Ca are projected on for the shares, and not for the counts.", "The d shells of Sr and Ca are wide enough to take in part of the neighbours' states, so their weight at the Fermi level can be too high."], "caution": "Some of these results are doubtful; see the notes after them.", "values": {"filled_shells": {"Ag 4d": {"electrons_per_atom": 9.9, "centre_eV": -5.06, "lower_mark_eV": -5.5, "upper_mark_eV": -4.7}}, "states_at_the_fermi_level_per_eV_per_atom": 0.56, "mean_states_per_eV_per_atom_in_ranges_from_the_fermi_level": {"−1.5 to 0 eV": 0.43, "−0.3 to 0 eV": 0.55, "0 to 0.3 eV": 0.63, "0 to 1.5 eV": 0.92}, "shares_at_the_fermi_level_percent": {"Ca 3d": 28, "Sr 4d": 24, "Ag 4d": 2, "the rest": 46}, "states_at_the_fermi_level_per_eV_per_atom_of_its_element": {"Sr 4d": 0.62, "Ca 3d": 0.47, "Ag 4d": 0.024}}, "structure": {"cell": {"a": 8.367, "b": 8.336, "c": 8.157, "beta": 108.35}, "sites": [["Sr", "4e", 0.3053, 0.175, 0.4274], ["Ca", "2a", 0, 0, 0], ["Ca", "4e", 0.2533, 0.6728, 0.2506], ["Ag", "4e", 0.0021, 0.1218, 0.6224], ["Ag", "4e", 0.4196, 0.5361, 0.6274]], "relaxed_in": "r²SCAN", "starting_structure": "a calculated one from the Alexandria database"}, "ground_state": {"method": "r²SCAN", "program": "our DFT code", "energy_above_hull_meV_per_atom": 0, "magnetic_order": "none"}, "notes_on_the_results": {"notes": ["Within 1.5 eV of the Fermi level the density of states, per eV and atom and averaged over about 0.1 eV, is highest (1.27) at +1.15 eV. Within 1.5 eV of the Fermi level it is lowest (0.26) at the lower end of that range.", "The rest of the states lies in shells that aren't named, such as most elements' outer s, or in no orbital, as between the atoms. At the Fermi level it is so large that the named shells are a poor description. Most metals' empty p shells aren't projected on, so their neighbours' counts and shares take in part of that weight."]}, "run_times": {"this_property": ["Our DFT code, r²SCAN single point with density of states, 2 runs (18 atoms, 5×5×5 k-mesh, 648-point k-mesh for the density of states): 2.1 to 2.2 min each on 16 vCPUs (AMD EPYC).", "Of these, the runs added for the analysis of the shells (methods run: r²SCAN) used 35 vCPU-minutes.", "Of these, the runs added for the analysis of the Fermi level (methods run: r²SCAN) used 34 vCPU-minutes.", "A calculation may also rest on runs that weren't added for it."]}}